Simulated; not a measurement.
{"formula": "CaInMo2O8", "space_group": "I-4", "property": "orbital make-up of the electronic states", "method": {"name": "r²SCAN+U (U = 2.7 eV on Mo), with Löwdin's projections of the states", "program": "our DFT code", "known_error": "In our tests on eleven compounds of Cr to Ni, VASP's U, which acts on other orbitals than our DFT code's, gave the d states 1 to 9 points more of the valence edge, in one made the lowest empty state another band's, and moved the d states' centre up by up to 0.4 eV and the anion's p down by up to 0.6 in the five where those were compared, while another choice of orbitals often changes a share by 10 to 60% of itself."}, "notes": ["Our DFT code projects the states on free atoms' orbitals, made orthogonal by Löwdin's method, and our own script averages over energy, so counts and shares are approximate.", "A shell's centre is the mean energy of the middle 80% of its filled states, over all its element's atoms, and its marks are the means around their 10% and 90% points. Its count includes its share of the bonds, so a formally empty shell has one too.", "What a shell has below the lowest energy that is counted, as in the 2s bands of N, O and F, is left out, so its count can be short.", "Energies are from the valence-band top, and states are counted down to −12 eV, or −17 for In 5s. A shell may have gaps between its marks, so its centre is a mean and needn't be a level. Weight in a distant band can pull a mark far out, and the centre too.", "The U lowers the filled states of the shell that it acts on and raises the empty ones, so these figures depend on its size.", "The shares of the highest filled and the lowest empty state are means over any states that are degenerate with them. Those within 0.3 eV can differ, since a flatter band nearby can outweigh that state.", "The rest of the states lies in shells that aren't named, such as most elements' outer s, or in no orbital, as between the atoms. Most metals' empty p shells aren't projected on, so their neighbours' counts and shares take in part of that weight.", "The empty d shell of Ca is projected on for the shares, and not for the counts.", "The d shell of Ca is wide enough to take in part of the neighbours' states, so its weight in the filled states can be too high.", "These states are calculated without spin–orbit coupling, which would split In 5p.", "The remaining notes are on the crystal's structure and ground state.", "The gap in r²SCAN+U may be too narrow, but a U on Mo or W can also open a gap in a crystal that is really a metal.", "r²SCAN+U can choose the wrong magnetic order, or give one to a crystal that really has none.", "A U can give moments to a compound with one d electron that really has none, as it does the metal SrVO₃, and VO₂, whose ions really pair."], "caution": "The crystal's structure or ground state is in some doubt; see the notes after the results.", "values": {"filled_shells": {"In 5s": {"electrons_per_atom": 0.6, "centre_eV": -6.72, "lower_mark_eV": -7.7, "upper_mark_eV": -2.1}, "In 5p": {"electrons_per_atom": 0.7, "centre_eV": -5.67, "lower_mark_eV": -7.0, "upper_mark_eV": -3.2}, "Mo 4d": {"electrons_per_atom": 3.4, "centre_eV": -5.65, "lower_mark_eV": -7.0, "upper_mark_eV": -2.6}, "O 2p": {"electrons_per_atom": 4.9, "centre_eV": -4.26, "lower_mark_eV": -6.6, "upper_mark_eV": -2.5}}, "shares_within_0.3_eV_of_the_valence_band_top_percent": {"Mo 4d": 48, "O 2p": 39, "In 5s": 5, "In 5p": 2, "Ca 3d": 1, "the rest": 5}, "shares_within_0.3_eV_of_the_conduction_band_bottom_percent": {"Mo 4d": 57, "O 2p": 30, "In 5s": 5, "Ca 3d": 2, "In 5p": 1, "the rest": 5}, "shares_of_the_highest_filled_state_percent": {"Mo 4d": 49, "O 2p": 42, "In 5p": 4, "Ca 3d": 1, "the rest": 4}, "shares_of_the_lowest_empty_state_percent": {"Mo 4d": 52, "O 2p": 25, "In 5s": 16, "In 5p": 1, "Ca 3d": 1, "the rest": 6}}, "structure": {"cell": {"a": 5.094, "c": 11.222}, "sites": [["Ca", "2a", 0, 0, 0], ["In", "2c", 0, 0.5, 0.25], ["Mo", "2b", 0, 0, 0.5], ["Mo", "2d", 0, 0.5, 0.75], ["O", "8g", 0.1682, 0.2413, 0.4142], ["O", "8g", 0.186, 0.7572, 0.8302]], "relaxed_in": "r²SCAN+U (U = 2.7 eV on Mo)", "starting_structure": "a calculated one from the Alexandria database"}, "ground_state": {"method": "r²SCAN+U", "program": "our DFT code", "energy_above_hull_meV_per_atom": 60, "magnetic_order": "antiferromagnetic"}, "notes_on_the_results": {"notes": ["The remaining notes are on the crystal's structure and ground state.", "The electrons with a U may settle in several states, and this is the lowest that a search found in this cell."]}, "run_times": {"this_property": ["Our DFT code, r²SCAN+U single point with density of states, 2 runs (24 atoms, 4×4×4 k-mesh, 648-point k-mesh for the density of states, spin-polarised): 94 s to 1.8 min each on 16 vCPUs (AMD EPYC).", "Of these, the runs added for the analysis of the shells (methods run: r²SCAN+U) used 25 vCPU-minutes.", "Of these, the runs added for the analysis of the band edges (methods run: r²SCAN+U) used 29 vCPU-minutes.", "A calculation may also rest on runs that weren't added for it."]}}